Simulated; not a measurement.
{"step": "cyclo[CH(O)CHCHCHCHCHCHCH]* → cyclo[C(O)CHCHCHCHCHCHCH]* + H*", "face": "Cu(111)", "about": "Part of a network of reactions for the thermal atomic layer deposition of Cu on itself. The slab was cut from the crystal at rev-vdW-DF2's lattice (a = 3.608 Å), and is 6.2 Å thick, with its lowest 50% of atoms held. In rev-vdW-DF2's tests of this slab with Cl, CO and an adatom, a finer k-mesh than the energies' moved an energy of adsorption by up to 0.02 eV (1.4%), a wider cell (where the site was the same) by 0.03 eV (2.2%), and more held layers by 0.04 eV (3.0%), where the percentages are of those energies' mean size.", "method": "Plane-wave PAW DFT in our DFT code. rev-vdW-DF2 made the structures and vibrations, from starts that learned potentials proposed, and r²SCAN+rVV10, optB88-vdW and RPBE are single points on those structures. optB88-vdW is close kin to rev-vdW-DF2, so their agreement shows little, and RPBE has no dispersion, so it binds large fragments too weakly. A star marks what is adsorbed. Each fragment is alone in its cell on a clean face, where a film that grows is crowded and rough. Energies are electronic, with no zero-point energy unless they say so. The slab is Cu64, with its lowest 32 atoms held, in a cell of 0.90 nm² by 25 Å, with a dipole correction. Its k-mesh is 2×2 shifted for structures and 4×4 shifted for energies, which are extrapolated from a Gaussian smearing of 0.2 eV. Each energy had a search for lower electronic states. rev-vdW-DF2's also tested for a magnet, and the other methods have spin only where it found one. Wavenumbers are with the slab held still, so by the reduced mass the stretch of a bond to one of its atoms is too low, by up to about half where that atom is much the lighter. Reactants and products are each at their lowest found, and apart, from runs that aren't among those timed here. Atoms count as bonded within 1.22 times the sum of their covalent radii plus 0.1 Å, and hollows of different stacking aren't told apart.", "search": "The learned potential PET-MAD began 18 scans and 40 guesses with the bonds half made, and refined the lowest, which it also tried at 24 other places. Another learned potential climbed from 32 copies of the lowest tops. DFT tried 2 of the lowest paths, and a lower one may exist. Moves between sites and conformers are taken to be faster than the step. One calculator jumped between all these structures, which is the likely cause of any warning on its trajectory's energy.", "known_errors": ["Against 15 barriers of small molecules on Ru, Rh, Ir and NiAl, derived from measurements (three are those of functionals that match molecular beams, one of them RPBE), the mean absolute error was 0.41 eV (46% of the mean size) in rev-vdW-DF2, 0.50 (55%) in r²SCAN+rVV10, 0.35 (39%) in optB88-vdW and 0.16 (18%) in RPBE. On average rev-vdW-DF2 put the 7 from the gas 0.56 eV (77%) too low, the 5 splittings on the surface 0.29 eV (31%) too low and the 3 recombinations 0.28 eV (22%) too high. In rev-vdW-DF2, 29 differences between them of over 0.2 eV (0.87 on average) were 58% off, and 86% had the right sign. So rev-vdW-DF2 missed our pass mark (0.2 eV and 25%, with differences under 50% off and 85% right in sign). RPBE met it. Trends between faces are barely tested. No measured case had a halogen, a precursor or a large ligand, or was on Mo or a silicide.", "A random 162 steps were searched again on PET-MAD alone, about three times as hard and from another seed. In rev-vdW-DF2 its top was over 0.1 eV lower (about 14% of a typical barrier) in 24, and that much higher in 11. Only 10 of the lower ones were converged saddles that lead to the products, and those were at most 0.5 eV lower.", "As a test of the program alone, VASP made r²SCAN+rVV10 single points on the same structures for 1099 steps of smaller fragments without spin. Its barriers differed from our DFT code's by a mean 0.004 eV (0.6% of their mean size), and by at most 0.03."], "outcome": "The top is a saddle that was converged on DFT's forces, with a negative curvature along its mode. DFT relaxations from its two sides gave the structures before and after it. Those could stop at 0.05 eV/Å, so either may be a shelf and no true minimum.", "top_above_the_reactants_eV": {"rev-vdW-DF2": 0.67, "r²SCAN+rVV10": 0.76, "optB88-vdW": 0.7, "RPBE": 0.55, "range": "0.21 eV, 31% of their mean size (0.09 eV without RPBE)"}, "reaction_energy_eV": {"rev-vdW-DF2": -0.54, "r²SCAN+rVV10": -0.7, "optB88-vdW": -0.47, "RPBE": -0.48, "range": "0.23 eV, 42% of their mean size (0.23 eV without RPBE)", "signs": "agree"}, "rates": {"about": "By transition-state theory, at kT/h over the highest in free energy of the top and the two sides, with no tunnelling, diffusion or count of equivalent paths. Where two fragments meet, a constant is per site, and is to be multiplied by both coverages. The adsorbate's atoms vibrate harmonically on a rigid slab, with imaginary modes and those under 50 cm⁻¹ raised to that, which understates the entropy of what is loosely bound.", "°C": [200, 300, 400], "forward": {"rev-vdW-DF2_zero_point_change_to_the_top_eV": -0.18, "rev-vdW-DF2_prefactor_over_the_top_at_300_°C_per_s": "2.0e+13", "log10_rate_constant_per_s": {"rev-vdW-DF2": [8.0, 9.0, 9.7], "r²SCAN+rVV10": [7.0, 8.2, 9.0], "optB88-vdW": [7.7, 8.8, 9.5], "RPBE": [9.3, 10.1, 10.7], "range": [2.3, 1.9, 1.7], "range_without_RPBE": [1.0, 0.8, 0.7]}}, "backward": {"rev-vdW-DF2_zero_point_change_to_the_top_eV": -0.05, "rev-vdW-DF2_prefactor_over_the_top_at_300_°C_per_s": "2.2e+13", "log10_rate_constant_per_s": {"rev-vdW-DF2": [0.9, 3.1, 4.7], "r²SCAN+rVV10": [-1.8, 0.9, 2.8], "optB88-vdW": [1.4, 3.5, 5.0], "RPBE": [2.8, 4.7, 6.1], "range": [4.6, 3.8, 3.3], "range_without_RPBE": [3.2, 2.6, 2.2]}}}, "in_rev-vdW-DF2": {"apart": {"cyclo[CH(O)CHCHCHCHCHCHCH]*": "O to 2 Cu; C to 1 Cu (×5)", "H*": "H to 3 Cu", "cyclo[C(O)CHCHCHCHCHCHCH]*": "O to 2 Cu; C to 1 Cu (×8)"}, "along_the_path": {"before": {"eV_against_the_top_on_the_structures_mesh": -0.37, "parting_C2–H3_Å": 1.14, "bonded": "O to 2 Cu; C to 1 Cu (×2)"}, "top": {"eV_against_the_top_on_the_structures_mesh": 0.0, "parting_C2–H3_Å": 1.51, "bonded": "O to 2 Cu; C to 1 Cu (×5); H to 1 Cu"}, "after": {"eV_against_the_top_on_the_structures_mesh": -0.56, "parting_C2–H3_Å": 2.64, "bonded": "O to 1 Cu; H to 3 Cu; C to 1 Cu (×3)"}}, "at_the_top": {"bonds_to_the_slab_Å": {"O1–Cu(s)": [2.07, 2.12], "C2–Cu(s)": [2.28], "H3–Cu(s)": [1.61], "C10–Cu(s)": [2.33], "C12–Cu(s)": [2.23], "C14–Cu(s)": [2.37], "C16–Cu(s)": [2.28]}, "own_bonds_Å": {"O1–C2": 1.36, "C2–C4": 1.48, "C4–C6": 1.36, "C6–C8": 1.44, "C8–C10": 1.39, "C10–C12": 1.46, "C12–C14": 1.41, "C2–C16": 1.49, "C14–C16": 1.43}, "bader_charge_e": -0.89, "bader_charges_e": {"O1": -1.08, "C2": 0.53, "C4": -0.03, "C6": -0.01, "C8": -0.05, "C10": -0.1, "C12": -0.11, "C14": -0.07, "C16": -0.15}, "work_function_eV": {"clean": 5.02, "with_it": 4.2}, "d_band_centre_of_the_bonded_atoms_when_clean_eV": -2.44, "largest_move_of_a_slab_atom_Å": 0.17, "wavenumbers_cm-1": "880i 63 73 84 117 167 207 210 219 281 323 344 439 479 494 563 601 655 673 705 744 759 771 798 842 892 904 926 938 950 1088 1092 1143 1223 1238 1266 1328 1368 1395 1431 1439 1488 1567 1601 2968 2968 3022 3035 3038 3048 3062", "structure_Å": "O1 0.00 0.00 1.67; C2 -1.15 0.63 2.06; H3 -2.25 0.15 1.14; C4 -1.85 -0.08 3.16; H5 -1.18 -0.76 3.70; C6 -3.18 -0.15 3.40; H7 -3.49 -0.89 4.14; C8 -4.29 0.54 2.79; H9 -5.25 0.02 2.89; C10 -4.40 1.84 2.30; H11 -5.44 2.17 2.20; C12 -3.48 2.97 2.28; H13 -3.99 3.91 2.50; C14 -2.08 3.06 2.29; H15 -1.70 4.06 2.51; C16 -1.05 2.11 2.00; H17 -0.03 2.43 2.25; Cu(s) -0.35 -1.34 0.06; Cu(s) 0.94 0.90 0.05; Cu(s) -1.71 0.97 -0.13; Cu(s) -4.26 0.91 0.17; Cu(s) -3.01 3.22 0.12; Cu(s) -0.40 3.11 0.06"}}, "run_times": ["a search for a fragment's poses with the learned potential PET-MAD (81 atoms): 1,206 s on 16 vCPUs (Intel Xeon).", "a search for a step's saddles with the learned potential PET-MAD (81 atoms): 951 s on 16 vCPUs (AMD EPYC).", "rev-vdW-DF2 search for a saddle and its ends in our DFT code, with the learned potential PET-MAD choosing the steps (81 atoms): 783 s on 16 vCPUs (Intel Xeon).", "rev-vdW-DF2 relaxation of a slab in our DFT code (64 atoms): 33 s on 16 vCPUs (AMD EPYC).", "rev-vdW-DF2 single point on a slab in our DFT code, with a search for lower electronic states, 3 runs (64 to 81 atoms): 22 to 654 s each on 16 vCPUs (AMD EPYC, Intel Xeon).", "r²SCAN+rVV10 single point on a slab in our DFT code, with a search for lower electronic states, 2 runs (64 to 81 atoms): 210 to 671 s each on 16 vCPUs (AMD EPYC, Intel Xeon).", "optB88-vdW single point on a slab in our DFT code, with a search for lower electronic states, 2 runs (64 to 81 atoms): 73 to 207 s each on 16 vCPUs (Intel Xeon).", "RPBE single point on a slab in our DFT code, with a search for lower electronic states, 2 runs (64 to 81 atoms): 50 to 86 s each on 16 vCPUs (AMD EPYC).", "searches for saddles and their ends with a learned potential, and not DFT (81 atoms): 19 s on one shared H100.", "rev-vdW-DF2 force constants of an adsorbate by finite differences in our DFT code, 3 runs (81 atoms): 468 to 1,030 s each on 16 vCPUs (AMD EPYC, Intel Xeon)."]}